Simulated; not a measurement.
{"formula": "Nd(NH2SO3)3·2H2O", "space_group": "P-1", "property": "band gap under pressure", "method": {"name": "r²SCAN+rVV10, from cells of slightly less and more volume with the shape and atoms relaxed, at 0 K", "program": "our DFT code", "known_error": "In our tests of r²SCAN on nine mostly stiff crystals without moments, the gap's dE/d ln V was on average 1.0 eV from the measured one and its dE/dP 7 meV per GPa, though a soft crystal's error per GPa can be many times that; none of those tests used our PAW files with 4f in the core."}, "notes": ["Its molecules, chains or layers are only weakly bound to one another, so the modulus, and any slope per GPa, is rough.", "With 4f held in the core, the band edges are those of the other electrons, and the real crystal may have a 4f level between them.", "The remaining notes are on the crystal's structure and ground state.", "Nd is calculated as trivalent, with its 4f electrons held in the core, so their moment and levels are left out. Its PAW file is pslibrary's, regenerated with an added f projector that was set by agreement with VASP.", "The gap in r²SCAN+rVV10 is usually too narrow, but the 4f levels that are left out, above all Pr's and Tb's, can really lie inside a wide gap, and make the real one narrower still."], "structure": {"cell": {"a": 7.772, "b": 8.958, "c": 9.172, "alpha": 118, "beta": 94.42, "gamma": 92.16}, "sites": [["Nd", "2i", 0.2227, 0.3763, 0.2147], ["N", "2i", 0.2183, 0.9113, 0.2529], ["N", "2i", 0.2344, 0.3275, 0.6945], ["N", "2i", 0.3211, 0.8669, 0.736], ["H", "2i", 0.1232, 0.9742, 0.3239], ["H", "2i", 0.1341, 0.2396, 0.6236], ["H", "2i", 0.193, 0.4462, 0.7517], ["H", "2i", 0.2823, 0.019, 0.1362], ["H", "2i", 0.3054, 0.0197, 0.964], ["H", "2i", 0.3185, 0.8987, 0.3245], ["H", "2i", 0.3309, 0.3226, 0.8777], ["H", "2i", 0.3871, 0.7847, 0.7624], ["H", "2i", 0.3946, 0.9032, 0.6686], ["H", "2i", 0.5098, 0.3454, 0.9878], ["S", "2i", 0.1364, 0.768, 0.6215], ["S", "2i", 0.1379, 0.7236, 0.1049], ["S", "2i", 0.3944, 0.3223, 0.5847], ["O", "2i", 0.0299, 0.2431, 0.9519], ["O", "2i", 0.0356, 0.7433, 0.738], ["O", "2i", 0.0665, 0.8824, 0.5654], ["O", "2i", 0.1177, 0.6075, 0.1757], ["O", "2i", 0.1709, 0.6039, 0.4859], ["O", "2i", 0.2608, 0.6694, 0.9817], ["O", "2i", 0.3119, 0.0906, 0.0849], ["O", "2i", 0.3226, 0.2866, 0.4183], ["O", "2i", 0.3842, 0.3407, 0.9864], ["O", "2i", 0.4975, 0.1881, 0.5778], ["O", "2i", 0.4833, 0.4931, 0.6796]], "relaxed_in": "r²SCAN+rVV10", "starting_structure": "a calculated one from the Materials Project"}, "values": {"gap_slope_with_pressure_meV_per_GPa": 106, "gap_slope_with_log_volume_eV": -2.85, "least_direct_gap_slope_with_log_volume_eV": -2.59, "hydrostatic_bulk_modulus_GPa": 26.8}, "ground_state": {"method": "r²SCAN+rVV10", "program": "our DFT code", "energy_above_hull_meV_per_atom": 87, "band_gap_eV": 6.19, "magnetic_order_without_4f_moments": "none"}, "notes_on_the_results": {"notes": ["With 2% less and more volume (steps of 0.02 in ln V), and the shape and atoms relaxed, the pressure changes by +0.58 and −0.49 GPa, which is a bulk modulus of 26.8 GPa. Each 1% of volume changes a by 0.32%, b by 0.53% and c by 0.18%, and the angles too.", "The r²SCAN+rVV10 gap changes by +58 meV when squeezed and by −56 meV when stretched, so dE/d ln V is −2.85 eV and dE/dP is 106.3 meV per GPa.", "The least direct gap changes by +52 meV when squeezed and by −51 meV when stretched, so its dE/d ln V is −2.59 eV and its dE/dP is 96.3 meV per GPa."]}, "run_times": {"this_property": ["Our DFT code, r²SCAN+rVV10 relaxation in a fixed cell, 9 runs (56 atoms, 80 k-points): from 18 s (1 step) to 4.7 min (9 steps) on 16 vCPUs, summing to 23 min.", "Our DFT code, r²SCAN+rVV10 single point with band energies, 3 runs (56 atoms, 3×3×3 k-mesh): from 17 s to 32 s (both of those: bands at 64 k-points) on 16 vCPUs, summing to 75 s.", "Together these used 6.5 vCPU-hours."]}}